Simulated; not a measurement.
{"film": "amorphous InGaZnO₄ (cooled at 270 K/ps)", "defect": "one H in an oxygen vacancy", "method": "Plane-wave PAW DFT in VASP 6.6.1, with the potentials In_d, Ga_d_GW, Zn, O and H, at 450 eV, in a periodic amorphous cell of about 72 metal atoms, made self-consistent at the one k-point (¼, ¼, ¼). Each run begins with a rough one in PBEsol, which in a charged cell gives a BRMIX warning, as it starts from neutral atoms. Every run is a single point at a structure that r²SCAN relaxed in our DFT code, in a cell that a learned potential had quenched. A defect's structure is a minimum from a search about one site. It needn't be the lowest there, nor its charge the stable one. The cell has one defect for about 100 O, and a uniform background cancels any charge. Its O are matched to the perfect film's by the least movement, which also names any vacant site, and a distance from the defect is from the nearest of that site and its H. r²SCAN and LAK are meta-GGAs, and HSE06 is a screened hybrid. A shift is a core electron's binding energy, as XPS sees it, less its element's mean in the perfect cell. An initial-state shift has no hole, and is that of the depth of r²SCAN's 1s level, for the metals too. A shift with the hole comes from the cost in total energy of taking an electron from one atom's O 1s, In 3d, Ga 2p or Zn 2p shell and out of the cell, while the valence electrons relax, without spin, and the atoms and the other core electrons are held. That cost less the 1s level's depth is set against its mean over eight O, or two atoms of that metal, drawn at random from the perfect cell, and the difference is added to the initial-state shift. A defect's cell is aligned with the perfect one on the levels of the half of the atoms that lie furthest from the defect. The atoms described are any hydroxyl's O, the nearest metal to any H on metal and, where electrons are trapped, the nearby metal or pair of metals whose spheres gain most s electrons in r²SCAN. Beside an H, those must also match the metals that hold the electrons in our DFT code. If that leaves no O or no metal, the most changed one is added, which is that within 4 Å whose 1s level the defect moves most, up or down. In, Ga and Zn count as bonded to O within 2.65, 2.35 and 2.5 Å, and to H within 2.45, 2.2 and 2.25, and H to O within 1.3.", "film's_making": "The film is modelled by 8 cubic, periodic and stoichiometric cells of 168 atoms, with no surface and no hydrogen of their own. A learned potential cooled each from a melt, at 270 K/ps from 1,900 to 700 K, at no pressure. r²SCAN relaxed the cells to zero pressure, though a cube keeps a shear stress of about 1 GPa, and aged them: it put a vacancy (neutral, and +2) or a proton at each O, or a hydride beside each metal atom, relaxed, undid that and relaxed again, and kept any form that was over 0.04 eV lower with no O–O or metal–metal bond. A wider search can still find lower ones. A sputtered or ALD film isn't made so, and its structure may differ.", "known_errors": "An initial-state shift can have the wrong sign beside a defect: in our first 450 or so defects, r²SCAN's hole added 0.4 to 1.0 eV at a hydroxyl, and took 0.3 to 1.0 eV from a metal with trapped electrons, 0.2 ± 0.1 from a hydride's metal and 0.1 ± 0.2 from an O beside a vacancy. Beside a charged defect that was alone, with no free carriers, the shifts would be roughly 0.2 eV higher for each positive charge and lower for each negative one, which can be 100% of them, and that isn't added. The few drawn atoms leave the zero of the shifts with a hole unsure by about 0.04 eV, or 8% of a shift of 0.5 eV. In five defects' cells, a cutoff of 600 eV or four k-points moved r²SCAN's shifts by at most 0.01 eV, or 2% of their mean size. Between gases, such shifts were within about 5% of those of PySCF with all electrons, though each metal had only two or three gases. No larger cell was tried, and no second code has repeated a film.", "lab_check": "Against hydroxyls' measured O 1s shifts in eight crystalline hydroxides and oxyhydroxides, r²SCAN's were 14% (0.16 eV) off on average, mostly too small, which passes our bar of 25%. LAK's and HSE06's were 12% off. In amorphous InGaZnO₄, ZnGa₂O₄ and ZnAl₂O₄, seven separations of O 1s from a metal's line, less the same in that metal's own oxide, were 92% (0.23 eV) off in r²SCAN, which misses that bar, though the sources themselves scatter by 0.1 to 0.3 eV. The shifts of metal–metal bonds in GaSe and InSe had the right sign and were 33% too small, but are too few for a test. No shift at a vacancy or a hydride was checked.", "series": "XPS shifts: single H atoms in oxygen vacancies in amorphous InGaZnO₄ (cooled at 270 K/ps)", "cell": {"name": "cell 1, site 146", "atoms_with_no_defect": "In24 Ga24 Zn24 O96", "side_Å": 13.06, "film's_density_g/cm³": 5.75}, "charge": "−1", "hydrogen_is": "H on metal", "metals_about_the_vacant_site_in_the_perfect_film": "InGaZn2", "atoms_within_4_Å_of_the_defect_or_described_below,_by_their_numbers_in_this_cell,_xyz_in_Å": "the vacant site: -0.21 -0.28 0.30; H 167: 0.00 0.00 0.00; Ga 33: 1.45 -0.79 -0.36; Zn 62: -0.35 1.92 0.27; In 4: -0.09 -0.29 2.50; O 91: 2.09 -0.03 1.36; O 86: -0.31 -2.21 1.91; Zn 54: -1.54 -2.57 0.54; O 77: 0.61 -1.88 -1.79; O 156: -2.15 1.75 -0.23; O 147: -0.30 1.79 2.39; O 131: 2.46 0.08 -1.68; O 99: 1.44 2.62 0.02; O 154: -3.01 -1.46 1.30; O 116: 2.23 -2.51 0.08; O 101: 0.06 1.10 -3.36; Zn 65: -1.08 -2.37 -2.53; O 111: -2.36 -2.84 -1.14; O 150: -1.96 -0.18 3.63; In 15: 3.15 1.92 0.92; Ga 25: 1.74 0.37 -3.43; Zn 68: 1.13 -3.32 2.36; Ga 38: -3.46 1.52 -1.62", "about_this_form": ["A wider search in r²SCAN has since found a lower form at this site and charge.", "In r²SCAN this form's highest filled level lies over the conduction edge or within 0.3 eV of it, so in a larger cell the band may take its electrons.", "Its H is bonded as at charge +1, and metals nearby trap the two further electrons. Except in Ga-rich films with no In, such forms nearly always lie over their site's form at +1 in HSE06, even with the Fermi level at the conduction edge."], "atoms": [{"line": "O 1s of atom 91", "is": "the most changed O within 4 Å", "neighbours_(and_how_many_O_each_metal_has)": "Ga at 1.98 Å (6 O), Ga at 1.99 Å (4 O), In at 2.26 Å (5 O), In at 2.47 Å (5 O)", "from_the_defect_Å": 2.49, "in_the_perfect_film": "Ga at 1.93 Å (6 O), Ga at 1.95 Å (5 O), In at 2.18 Å (5 O)", "moved_from_there_Å": 0.2, "initial-state_shift_in_r²SCAN_eV": -0.2, "of_which_the_change_from_the_perfect_film_eV": 0.28, "shift_with_the_hole_eV": {"r²SCAN": -0.39, "LAK": -0.4, "HSE06": -0.41}}, {"line": "Ga 2p of atom 33", "is": "the nearest metal to an H on metal", "neighbours": "O at 1.88, 1.95, 1.99 and 1.99 Å; H at 1.68 Å; nearest metal Ga at 2.80 Å", "from_the_defect_Å": 1.68, "in_the_perfect_film": "O at 1.90, 1.90, 1.95, 1.95 and 2.03 Å; nearest metal Ga at 2.81 Å", "moved_from_there_Å": 0.07, "initial-state_shift_in_r²SCAN_eV": 0.07, "of_which_the_change_from_the_perfect_film_eV": 0.19, "shift_with_the_hole_eV": {"r²SCAN": -0.13, "LAK": -0.09, "HSE06": -0.14}}, {"line": "Ga 2p of atom 38", "is": "a metal with a share of the trapped electrons", "neighbours": "O at 1.91, 1.92 and 1.95 Å; nearest metal Ga at 2.54 Å", "from_the_defect_Å": 4.11, "in_the_perfect_film": "O at 1.83, 1.85, 1.85 and 1.85 Å; nearest metal Zn at 2.60 Å", "moved_from_there_Å": 0.57, "s_electrons_gained_in_r²SCAN": 0.12, "initial-state_shift_in_r²SCAN_eV": -0.41, "of_which_the_change_from_the_perfect_film_eV": -0.16, "shift_with_the_hole_eV": {"r²SCAN": -0.95, "LAK": -0.96, "HSE06": -1.07}}], "other_atoms_within_4_Å": {"columns": "the atom (and its neighbours), its distance from the defect in Å, its initial-state shift in r²SCAN, and the change in that from the perfect film, in eV", "rows": ["Zn 62 (3 O and 1 H, was 4 O) 1.97 0.44 0.57", "In 4 (5 O) 2.20 0.31 0.16", "O 86 (InZn2, was In2Zn2) 2.52 0.27 0.04", "Zn 54 (4 O) 2.67 0.00 0.06", "O 77 (Ga2Zn) 2.67 -0.43 0.06", "O 156 (GaZn2) 2.78 -0.69 -0.15", "O 147 (InZn3) 2.95 0.32 0.24", "O 131 (Ga3) 2.98 -0.03 -0.11", "O 99 (In2Zn) 2.99 0.11 0.02", "O 154 (InGaZn) 3.21 -0.46 -0.07", "O 116 (InGa2, was InGa2Zn) 3.32 0.01 -0.13", "O 101 (GaZn2) 3.53 -0.32 -0.25", "Zn 65 (4 O) 3.63 -0.63 -0.30", "O 111 (In2Zn2) 3.64 -0.23 -0.20", "O 150 (InGaZn2) 3.77 0.16 -0.01", "In 15 (5 O) 3.80 0.21 0.15", "Ga 25 (4 O) 3.87 -0.21 -0.19", "Zn 68 (4 O, was 5 O) 3.92 0.31 0.04"]}, "initial-state_shifts_in_r²SCAN_of_the_cell's_95_O": {"mean_change_from_the_perfect_film_of_the_12_within_4_Å_eV": -0.02, "greatest_eV": {"here": 0.8, "at_the_same_sites_in_the_perfect_film": 0.82}, "number_over_+0.8_eV": {"here": 0, "at_the_same_sites_in_the_perfect_film": 1}}, "rough_addition_to_the_shifts_beside_the_defect_if_it_were_alone,_with_no_background_or_free_carriers,_as_a_point_charge_in_the_film's_calculated_static_permittivity_eV": -0.21, "mean_seconds_for_one_hole_on_16_vCPUs,_with_the_last_two_starting_from_r²SCAN's_orbitals": {"the start in PBEsol": 337, "r²SCAN": 572, "LAK": 688, "HSE06": 3346}, "run_times": ["r²SCAN ground state, with core levels and field gradients, in VASP, 2 runs (168 atoms): 532 to 793 s each on 16 vCPUs (AMD EPYC).", "single points with a core hole in r²SCAN, then LAK, then HSE06, in VASP, 3 runs (168 atoms): 4,369 to 5,547 s each on 16 vCPUs (AMD EPYC).", "LAK ground state, with core levels and field gradients, in VASP (168 atoms): 604 s on 16 vCPUs (AMD EPYC).", "HSE06 ground state, with core levels and field gradients, in VASP (168 atoms): 4,441 s on 16 vCPUs (AMD EPYC)."]}